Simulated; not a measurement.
{"formula": "NiCoV4O12", "space_group": "P1", "property": "band gap", "method": {"name": "HSE06, without phonons or spin–orbit coupling", "program": "dft", "known_error": "In our tests on 44 magnetic insulators of 3d metals, HSE06 missed the measured gap, mostly an edge of absorption, by 0.7 eV on average, and was usually too wide."}, "notes": ["The least direct gap is taken within one spin.", "HSE06's band edges were sought on its k-mesh, at points where the ground state's bands lie at or near their edges, and where its own levels pointed to a narrower gap. So a place that symmetry doesn't fix is usually taken from those bands, and is only rough.", "Excitations within a partly filled d shell can absorb light far below this gap.", "Coordinates of k are in the reciprocal axes of the conventional cell.", "The remaining notes are on the crystal's structure and ground state.", "r²SCAN+U can choose the wrong magnetic order, or give one to a crystal that really has none.", "With a U, an order of the d orbitals can distort a crystal far more than it really does."], "caution": "The crystal's structure or ground state is in some doubt; see the notes after the results.", "structure": {"cell": {"a": 5.765, "b": 6.669, "c": 6.68, "alpha": 83.71, "beta": 74.64, "gamma": 74.41}, "sites": [["Ni", "1a", 0, 0, 0], ["Co", "1a", 0.4986, 0.1683, 0.8318], ["V", "1a", 0.008, 0.8795, 0.5273], ["V", "1a", 0.4943, 0.2857, 0.3044], ["V", "1a", 0.5063, 0.6967, 0.711], ["V", "1a", 0.9907, 0.4718, 0.1236], ["O", "1a", 0.0267, 0.9965, 0.2958], ["O", "1a", 0.1058, 0.2803, 0.9519], ["O", "1a", 0.1953, 0.4321, 0.2881], ["O", "1a", 0.3053, 0.7298, 0.5449], ["O", "1a", 0.384, 0.8893, 0.8815], ["O", "1a", 0.4777, 0.165, 0.5341], ["O", "1a", 0.527, 0.4655, 0.8295], ["O", "1a", 0.6135, 0.1167, 0.1107], ["O", "1a", 0.6935, 0.4533, 0.2708], ["O", "1a", 0.8043, 0.7149, 0.5659], ["O", "1a", 0.8947, 0.0502, 0.7195], ["O", "1a", 0.9715, 0.7039, 0.0074]], "relaxed_in": "r²SCAN+U (U = 2.4 eV on Ni, 2.3 eV on Co and 1 eV on V)", "starting_structure": "a calculated one from the Materials Project"}, "values": {"band_gap_eV": 3.2, "gap_type": "between opposite spins", "valence_top_at": "Γ", "conduction_bottom_at": "near k = (0.29, 0.39, 0.41)", "least_direct_gap_eV": 3.26, "least_direct_gap_at": "near k = (0.24, 0, −0.07)", "sizes_of_the_largest_moments_within_atomic_spheres_μB": {"Co": 2.6, "Ni": 1.71}}, "ground_state": {"method": "r²SCAN+U", "program": "dft", "energy_above_hull_meV_per_atom": 0, "band_gap_eV": 2.38, "magnetic_order": "ferromagnetic", "kind_of_order_is_decided_in_this_method": false}, "notes_on_the_results": {"notes": ["The valence top is in the minority spin, and the conduction bottom in the other.", "The remaining notes are on the crystal's structure and ground state.", "The crystal's structure is within 0.1 Å of space group C2.", "The crystal's relaxation began in space group C2 with 18 atoms in the primitive cell, and didn't keep that symmetry.", "The magnetic order is undecided, since the lowest states are too close to rank with confidence.", "The gap depends on the order: in r²SCAN+U and on the same k-points, another state, with opposed spins and no net moment, has a gap that is 0.08 eV wider."]}, "run_times": {"this_property": ["HSE06 single point with band energies (18 atoms, 36 k-points, bands at 2 k-points, spin-polarised): 17 min on 16 vCPUs (AMD EPYC)."]}}